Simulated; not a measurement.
{"formula": "Sr2Ag5Ga4", "space_group": "Fmmm", "property": "optical response and colour of a metal", "method": {"name": "r²SCAN", "program": "dft", "known_error": "In our tests on 21 metals, its reflectance near 633 nm missed the measured one by 4 percentage points in the median, but by 19 to 28 in copper, TiN and AuAl₂, and in an earlier test by 38 in VN."}, "notes": ["The spectrum is that of independent particles, without local fields or spin–orbit coupling. The free electrons' damping isn't calculated, but taken as 0.1 eV. The transitions between bands are smeared by 0.1 eV, and their lifetimes, which would smooth peaks and dips, are left out.", "A reflectance is a flat surface's at normal incidence, and the colour is that of its mirror reflection in daylight. They and ε are means over polarisations. The film is free-standing and has that mean ε, and the sunlight is AM1.5G. The sphere is far smaller than the wavelength, and a value for a range is a mean over photon energy.", "r²SCAN puts the filled d bands of Ag too high, so any transitions from them begin too low, in a true metal by some tenths of an eV.", "The lowest plasmon is taken as the first energy at which ε₁ rises through zero with an ε₂ under 2, or under 5 if that zero is sharp. The strongest peak of energy loss can lie far higher. Over 8 eV ε₁ often grazes zero, so the plasmon can be many eV wide, and another zero could have counted. Its energy hasn't been tested against measurement."], "structure": {"cell": {"a": 6.001, "b": 9.907, "c": 16.109}, "sites": [["Sr", "8i", 0, 0, 0.3592], ["Ag", "4a", 0, 0, 0], ["Ag", "8e", 0.25, 0.25, 0], ["Ag", "8f", 0.25, 0.25, 0.25], ["Ga", "16m", 0, 0.147, 0.1317]], "relaxed_in": "r²SCAN", "starting_structure": "a calculated one from the Alexandria database"}, "values": {"unscreened_plasma_energy_of_free_electrons_eV": 4.06, "least_unscreened_plasma_energy_over_polarisations_eV": 3.73, "polarisation_of_plasmon_and_onset": "along b", "lowest_plasmon_eV": 9.82, "interband_onset_eV": null, "reflectance_percent": {"450 nm": 58, "550 nm": 59, "633 nm": 67, "650 nm": 67}, "permittivity_at_633_nm": {"ε1": -11, "ε2": 15}, "interband_ε2": {"0.5 eV": 73, "0.75 eV": 60, "1 eV": 43, "1.25 eV": 33, "1.5 eV": 24, "2 eV": 14, "3 eV": 7.9, "5 eV": 4.1}, "plasmonic_quality_−ε1/ε2_at_633_nm": 0.73, "colour_CIELAB": {"L*": 83, "a*": 2, "b*": 3, "C*": 3}, "sunlight_absorbed_by_an_opaque_piece_percent": 33, "daylight_through_a_10_nm_film_percent": 29, "width_of_hyperbolic_range_eV": 0.0, "absorption_of_a_small_sphere_in_water_um2_per_um3": {"400 to 700 nm": 22, "700 to 1350 nm": 4.5}, "mean_interband_ε2_from_800_to_2500_nm": 44}, "ground_state": {"method": "r²SCAN", "program": "dft", "energy_above_hull_meV_per_atom": 74, "magnetic_order": "none"}, "notes_on_the_results": {"notes": ["The free electrons' plasma energy is 4.06 eV (3.8 along a, 4.6 along b and 3.7 along c). The plasmon is given for light polarised along b, where the crystal conducts best. With the transitions between bands, the lowest plasmon lies at 9.82 eV, where that polarisation's ε₁ rises through zero and ε₂, with the free electrons' part, is 1.4.", "For light polarised along b, the ε₂ of the transitions between bands is already over 1 at 0.3 eV, the lowest energy that is looked at, so no onset is given. A clear window, in which it stays under 1 just above the plasmon, is looked for only where the plasmon lies under 5 eV.", "At 633 nm, depending on the polarisation, it reflects 62% along a, 66% along b and 72% along c, a contrast of 10 points.", "The absorption of a small sphere of it in water has no strong, clear peak between 0.5 and 5 eV, but rises to 103 μm² per μm³ by 5 eV. The sphere's plasmon needs ε₁ near −3.5 and a small ε₂."]}, "run_times": {"this_property": ["r²SCAN single point with independent-particle optics (11 atoms, 240 k-points, 120-point k-mesh for the optics, 163 bands, k·p interpolation between the k-points): 2.1 min on 4 vCPUs (AMD EPYC)."]}}